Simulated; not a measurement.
{"formula": "Ta3Nb3Ir2", "space_group": "Pmm2", "property": "orbital make-up of the electronic states", "method": {"name": "r²SCAN, with Löwdin's projections of the states", "program": "our DFT code", "known_error": "In our tests on 61 crystals, our DFT code and VASP agreed within 0.05 eV on a centre and 1 point on a share nine times in ten, but another choice of orbitals often changes a share by 10 to 60% of itself, and typically moves a centre by 0.1 eV, or by 0.3 for an early metal's d and 0.7 for a metal's p."}, "notes": ["Our DFT code projects the states on free atoms' orbitals, made orthogonal by Löwdin's method, and our own script averages over energy, so counts and shares are approximate.", "A shell's centre is the mean energy of the middle 80% of its filled states, over all its element's atoms, and its marks are the means around their 10% and 90% points. Its count includes its share of the bonds, so a formally empty shell has one too.", "Energies are from the Fermi level, and states are counted down to −12 eV, or −17 for Ta 5d and Nb 4d. A shell may have gaps between its marks, so its centre is a mean and needn't be a level. Weight in a distant band can pull a mark far out, and the centre too.", "Densities of states are of both spins, and are converged to about 5%, except beside narrow peaks and in dips. Those at the Fermi level are averaged over about 0.1 eV, so beside a steep edge they take in its tail.", "The rest of the states lies in shells that aren't named, such as most elements' outer s, or in no orbital, as between the atoms. Most metals' empty p shells aren't projected on, so their neighbours' counts and shares take in part of that weight.", "These states are calculated without spin–orbit coupling, which would split Ir 5d and Ta 5d."], "values": {"filled_shells": {"Ta 5d": {"electrons_per_atom": 4.0, "centre_eV": -2.56, "lower_mark_eV": -5.0, "upper_mark_eV": -0.8}, "Nb 4d": {"electrons_per_atom": 4.2, "centre_eV": -2.54, "lower_mark_eV": -5.0, "upper_mark_eV": -0.8}, "Ir 5d": {"electrons_per_atom": 7.8, "centre_eV": -3.68, "lower_mark_eV": -5.0, "upper_mark_eV": -1.7}}, "states_at_the_fermi_level_per_eV_per_atom": 0.41, "mean_states_per_eV_per_atom_in_ranges_from_the_fermi_level": {"−1.5 to 0 eV": 0.78, "−0.3 to 0 eV": 0.39, "0 to 0.3 eV": 0.61, "0 to 1.5 eV": 0.89}, "shares_at_the_fermi_level_percent": {"Nb 4d": 42, "Ta 5d": 32, "Ir 5d": 16, "the rest": 11}, "states_at_the_fermi_level_per_eV_per_atom_of_its_element": {"Ta 5d": 0.35, "Nb 4d": 0.46, "Ir 5d": 0.26}}, "structure": {"cell": {"a": 5.119, "b": 5.17, "c": 5.146}, "sites": [["Ta", "1a", 0, 0, 0], ["Ta", "2h", 0.5, 0.2497, 0.2489], ["Nb", "1a", 0, 0, 0.4986], ["Nb", "2f", 0.2503, 0.5, 0.7495], ["Ir", "1b", 0, 0.5, 0.2475], ["Ir", "1c", 0.5, 0, 0.7511]], "relaxed_in": "r²SCAN", "starting_structure": "a calculated one from the Open Quantum Materials Database"}, "ground_state": {"method": "r²SCAN", "program": "our DFT code", "energy_above_hull_meV_per_atom": 0, "magnetic_order": "none"}, "notes_on_the_results": {"notes": ["Within 1.5 eV of the Fermi level the density of states, per eV and atom and averaged over about 0.1 eV, is highest (1.22) at −1.10 eV. It stays above half of that from −2.43 to −0.83 eV, which reaches beyond those 1.5 eV. Within 1.5 eV of the Fermi level it is lowest (0.37) at −0.15 eV."]}, "run_times": {"this_property": ["Our DFT code, r²SCAN single point with density of states (8 atoms, 7×7×7 k-mesh, 13×13×13 k-mesh for the density of states): 34 s on 16 vCPUs (AMD EPYC)."]}}